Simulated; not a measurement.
{"formula": "Ti3Mn4Al", "space_group": "P4/mmm", "property": "magnetic ground state among collinear orders", "method": {"name": "r²SCAN", "program": "dft", "known_error": "On metals of V to Ni other than oxides and halides in our tests, it told rightly whether a magnet has a net moment or is an antiferromagnet in 82 of 96, made strong magnets' net moments 14% too large on average, and gave moments to 13 of 22 that have no magnetic order. Its competing phases and elements may have used any of our builds. Put on one zero, their energies agreed within 0.13 meV per atom in nine of ten, but about one magnetic run in fifty ended in another state."}, "notes": ["The moments are spins alone, and a site's is that within a sphere whose radius is about 0.4 of its atom's shortest bond.", "A label such as Ti1 counts that element's sites, in the structure's order.", "Plain r²SCAN's moments in the antiferromagnetic metals that we tested were about right where the measured ones are large, but 1 to 2 μB too high where those are about 2 μB or less. Plain r²SCAN also gives moments, small or large, to many metals that have no magnetic order.", "r²SCAN's large moments on Mn made several metals' volumes over 5% too large in our tests."], "caution": "Some of these results are doubtful; see the notes after them.", "structure": {"cell": {"a": 3.124, "c": 11.853}, "sites": [["Ti", "1a", 0, 0, 0], ["Ti", "2g", 0, 0, 0.2546], ["Mn", "2h", 0.5, 0.5, 0.1285], ["Mn", "2h", 0.5, 0.5, 0.3753], ["Al", "1b", 0, 0, 0.5]], "relaxed_in": "r²SCAN", "starting_structure": "a calculated one from the Alexandria database"}, "values": {"magnetic_order": "antiferromagnetic", "kind_of_order_is_decided_in_this_method": false, "net_moment_μB_per_formula_unit": 0.0, "site_moments_μB": {"Ti1": [1.01, -1.01], "Ti2": [1.02, -1.02], "Mn1": [2.69, -2.69], "Mn2": [3.09, -3.09]}, "list_of_orders": [{"order": "the ground state's order (spins opposed in all of the Mn2–Ti2 pairs at 2.63 Å, none of the Mn1–Mn2 pairs at 2.93 Å, all of the Mn2–Mn2 pairs at 2.96 Å and none of the Mn1–Mn1 pairs at 3.05 Å)", "energy_meV_per_magnetic_atom": -12.7}, {"order": "spins opposed in all of the Mn2–Ti2 pairs at 2.63 Å, none of the Mn1–Mn2 pairs at 2.93 Å, none of the Mn2–Mn2 pairs at 2.96 Å and none of the Mn1–Mn1 pairs at 3.05 Å", "energy_meV_per_magnetic_atom": 0}, {"order": "spins opposed in all of the Mn2–Ti2 pairs at 2.63 Å, none of the Mn1–Mn2 pairs at 2.93 Å, all of the Mn2–Mn2 pairs at 2.96 Å and all of the Mn1–Mn1 pairs at 3.05 Å", "energy_meV_per_magnetic_atom": 35}]}, "ground_state": {"method": "r²SCAN", "program": "dft", "energy_above_hull_meV_per_atom": 51}, "notes_on_the_results": {"notes": ["By their coarse meshes of k-points, the list's energies can be several meV off.", "The magnetic order is undecided, since the lowest states are too close to rank with confidence. One of them has a net moment of 5.7 μB per formula unit, and the values are for another. Spins are parallel out to 2.93 Å, and opposed in all of the Mn2–Mn2 pairs at 2.96 Å and in none of the Mn1–Mn1 pairs at 3.05 Å.", "This is the lowest state found from 40 collinear starts. The list's distances and energies, per Mn, are from rougher runs with fewer k-points, on one structure close to the final one. With the two compared states relaxed and with the full k-points, this state lies 1.6 meV per Mn below the state whose large Mn spins are parallel. The list leaves out further states, from +128 up."]}}